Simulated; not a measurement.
{"formula": "NiPt", "space_group": "P2/m", "property": "magnetic moments under pressure", "method": {"name": "r²SCAN, from cells of slightly less and more volume with the shape and atoms relaxed, at 0 K", "program": "dft", "known_error": "In our tests of r²SCAN on three strongly magnetic metals, the net moment's fall with pressure was within 12% of the measured one in two of them, but three times too small in YFe₂, and in 29 crystals whose d ln m/d ln V was 1 or more, another meta-GGA found no magnetic order in half, and typically differed by a factor of two in the rest."}, "notes": ["The values leave out spin–orbit coupling.", "The remaining notes are on the crystal's structure and ground state.", "r²SCAN can give a metal moments that are too large, or that the real one lacks, and can choose the wrong order."], "caution": "The crystal's structure or ground state is in some doubt; see the notes after the results.", "values": {"log_moment_slope_with_log_volume": 0.74, "hydrostatic_bulk_modulus_GPa": 219}, "structure": {"cell": {"a": 6.482, "b": 2.703, "c": 9.047, "beta": 91.53}, "sites": [["Ni", "1a", 0, 0, 0], ["Ni", "1c", 0, 0, 0.5], ["Ni", "2m", 0.3384, 0, 0.3275], ["Ni", "2n", 0.3324, 0.5, 0.088], ["Pt", "2m", 0.3351, 0, 0.8485], ["Pt", "2n", 0.0193, 0.5, 0.2522], ["Pt", "2n", 0.3309, 0.5, 0.5797]], "relaxed_in": "r²SCAN", "starting_structure": "a calculated one from the Alexandria database"}, "ground_state": {"method": "r²SCAN", "program": "dft", "energy_above_hull_meV_per_atom": 29, "magnetic_order": "ferromagnetic"}, "notes_on_the_results": {"notes": ["With 2% less and more volume (steps of 0.02 in ln V), and the shape and atoms relaxed, in the same magnetic order, the pressure changes by +4.61 and −4.15 GPa, which is a bulk modulus of 219 GPa. Each 1% of volume changes a by 0.33%, b by 0.28% and c by 0.39%, and the angles too.", "The integral of the spin density's size, which is 0.70 μB per atom, changes by −1.47% when squeezed and by +1.47% when stretched, so d ln m/d ln V is 0.74. The net moment changes by −0.014 and +0.014 μB per formula unit.", "The remaining notes are on the crystal's structure and ground state.", "The crystal lies 29 meV per atom above another structure of this formula, one from the Materials Project in space group P4/mmm."]}, "run_times": {"this_property": ["r²SCAN relaxation in a fixed cell, 9 runs (12 atoms, 540 k-points, spin-polarised): from 57 s (2 steps) to 1.8 min (4 steps) on 16 vCPUs (AMD EPYC), summing to 12 min."]}}